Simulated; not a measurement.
{"formula": "K2SrInCl5", "space_group": "Cmc2_1", "property": "Bader charges", "method": {"name": "r²SCAN+rVV10, with Bader's analysis of the density", "program": "our DFT code", "known_error": "In our tests on over 100 crystals, our DFT code's and VASP's mean charges of an element differed by 0.01 e in the median, and by about 0.3 e at most, in perchlorates, where our DFT code's match a calculation with all the electrons."}, "notes": ["A Bader charge is not an oxidation state: in a salt it's usually smaller, and in an alloy it also counts how the atoms share the space.", "Our own script averages the atoms' charges, and gives any maximum of the density on a bond between two like atoms of a non-metal or metalloid to those atoms.", "The remaining notes are on the crystal's structure and ground state.", "The gap of a halide in r²SCAN+rVV10 is typically 25 to 35% too narrow, by our tests."], "structure": {"cell": {"a": 4.255, "b": 17.814, "c": 15.979}, "sites": [["K", "4a", 0, 0.0419, 0], ["K", "4a", 0, 0.1636, 0.4191], ["Sr", "4a", 0, 0.2678, 0.6392], ["In", "4a", 0, 0.4425, 0.2348], ["Cl", "4a", 0, 0.1083, 0.6091], ["Cl", "4a", 0, 0.2242, 0.0116], ["Cl", "4a", 0, 0.2497, 0.2561], ["Cl", "4a", 0, 0.4272, 0.6355], ["Cl", "4a", 0, 0.4568, 0.8974]], "relaxed_in": "r²SCAN+rVV10", "starting_structure": "a calculated one from the Alexandria database"}, "values": {"mean_charges_e": {"K": 0.86, "Sr": 1.62, "In": 0.76, "Cl": -0.82}, "mean_basin_volumes_Å3": {"K": 21.4, "Sr": 18.7, "In": 35.0, "Cl": 37.1}}, "ground_state": {"method": "r²SCAN+rVV10", "program": "our DFT code", "energy_above_hull_meV_per_atom": 100, "magnetic_order": "none"}, "notes_on_the_results": {"notes": ["The basins leave out 7% of the cell, where the density is under 0.001 electrons per bohr³."]}, "run_times": {"this_property": ["Our DFT code, r²SCAN+rVV10 single point with Bader charges (18 atoms, 80 k-points): 28 s on 16 vCPUs (Intel Xeon)."]}}